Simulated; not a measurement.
{"property": "capture of carriers at a defect's level", "host": "Hf₀.₅Zr₀.₅O₂ in hafnia's polar orthorhombic form, with Hf and Zr in alternate (001) planes", "formula": "HfZrO4", "space_group": "Pc", "defect": "Al on a site of Zr next to Ti on a site of Hf", "symbol": "Al_Zr–Ti_Hf", "level": "(+2/+1)", "series": ["Capture at the levels of Al_Zr–Ti_Hf in Hf₀.₅Zr₀.₅O₂ in hafnia's polar orthorhombic form, with Hf and Zr in alternate (001) planes", "Capture at the (+2/+1) level of Al_Zr in Hf₀.₅Zr₀.₅O₂ in hafnia's polar orthorhombic form, with Hf and Zr in alternate (001) planes, alone and with a neighbouring defect", "Capture at the (+2/+1) level of Ti_Hf in Hf₀.₅Zr₀.₅O₂ in hafnia's polar orthorhombic form, with Hf and Zr in alternate (001) planes, alone and with a neighbouring defect"], "method": "Every value is calculated by DFT, and not measured, in our plane-wave PAW DFT code. Each is under its method's name: the screened hybrid HSE06; DD-r²SCAN, which is r²SCAN with a share of 1/ε∞ = 0.205 of unscreened exact exchange; the middle-range hybrid HISS; or plain r²SCAN, whose gap is too narrow. The cell has 144 sites, on r²SCAN's lattice, with one mean-value k-point and smooth cutoffs centred on 510 eV (HSE06 and HISS) and 540 eV (DD-r²SCAN and r²SCAN). Each charge's start came from a search of many sites, shapes and spins in r²SCAN and HSE06, on an earlier build. HSE06 relaxed those starts. To find two states that a downhill path joins, one charge's structure is then given the other charge and relaxed. Each method relaxed both states at those spins, and followed each along the line through the minima, with closed shells kept unpolarised. Lower electronic states were searched for at both minima's structures, and not at the other points. The points take a looser SCF tolerance than the default, which moved a test's energy by under 0.2 meV. Where the carrier leaves its orbital on the defect, the difference of the two curves is extended as a straight line. Levels have Kumagai and Oba's correction (Phys. Rev. B 89, 195205), and count from that method's own band edges. The ions beyond the cell are added, as a second vibration that a point charge displaces, to the relaxation energies, Huang–Rhys factors, light, barriers and cross-sections. Cross-sections follow Alkauskas, Yan and Van de Walle (Phys. Rev. B 90, 075202), on each method's anharmonic curves. All take HSE06's electron–phonon coupling with the bands within 26 meV of the edge, uncorrected for the cell's charge, and a point charge's Sommerfeld factor at HSE06's harmonic mean mass. That analysis is by our own code. There is no spin–orbit coupling, dispersion term, vibrational entropy or narrowing of the gap by vibrations.", "lab_check": {"result": "This kind missed most of the marks that were set before it was compared with measurements. Only its levels passed. The figures are HSE06's, mostly for Si, Ge and GaN, and no gate oxide or silicon nitride was checked.", "levels": "Passed in HSE06 and DD-r²SCAN, and missed in the other two. 55 of 57 were found, and missed by 0.13 eV on average (10% of the gap), and by up to 0.67. DD-r²SCAN's missed by 0.13, HISS's by 0.18 and r²SCAN's by 0.28. Differences within a host missed by 0.14 eV, which is 90% of their mean size, though those over 0.2 eV had the right sign in 93% of pairs. The only three in oxides (Ga₂O₃ and ZnO) were all about 0.4 eV too shallow (34 to 71% of their depth). HSE06's gaps of GaN and AlN are 8% too narrow, and the other hybrids' 5 to 16% too wide. Oxides' gaps may be further off.", "relaxation_energies": "Missed. 20 were too large by 0.17 eV on average (53% of the measured mean), as an offset and not a factor, and the other hybrids' were larger still. In GaN about 0.07 eV of that comes from how the measured ones are defined. Changes within a host were good to 28%, and those over 0.1 eV had the right sign in 96% of pairs. Ten phonon energies were 37% too low, largely as they leave out the ions beyond the cell.", "light": "Missed. All 16 energies were too low, by 0.45 eV on average (17%; DD-r²SCAN's missed by 12% and HISS's by 11%) and by up to 1.3 in ZnO, though changes over 0.2 eV within a host all had the right sign. Ten widths in GaN were within 11% on average, but their order was unreliable.", "cross_sections": "Missed badly. 30 of 44 got a value. The 16 that release under three times their relaxation energy were off by a median factor of 10, and by up to 10⁵. The other 14 were off by a median factor of about 6,000, and by up to 10¹⁰ or more, nearly all too low, as were all 7 at attractive centres.", "barriers": "Missed. The cross-sections' own had a value for only 11, which missed by 0.02 eV on average, or as much as their size. Of the 16 classical barriers on the curves, 8 were under 0.1 eV, and the rest were 0.12 to 2.3 eV. So a high barrier or a small cross-section here doesn't show that the real capture is slow."}, "known_error": "A random sample, of 69 levels of 25 defects, was repeated in HSE06 in a cell about twice as large, at one k-point. In gaps over 2 eV the levels moved by 0.3% of the gap on average, the relaxation energies by 1.5% of their mean and the barriers by 5% of theirs. In narrower gaps those were 1.3%, 7% and 27%, the last mostly in a few cases. Cross-sections typically moved under twofold, but at worst by over 10⁵ (in Ge). By the later, fuller set of those repeats, about one in nine distances between the minima, and one in seven Huang–Rhys factors, moved by 10% or more. Searching 26 crossings in all coordinates changed their barriers by about 20% of their mean, and lowered 5 by over 0.1 eV. In a small cell, VASP's HSE06 repeated 172 sums of the two relaxation energies to 0.3% of their mean in the wider gaps, and to 0.5% in the narrower. In one more it ended in another electronic state, and was 55% higher. A barrier that rests on an extended curve is rough. Searching 61 defects again, with three times the random moves, found a lower state at 7 of their 183 stable charges (4%).", "definitions": "Q is the mass-weighted distance along the straight line from the higher charge's minimum (x = 0) to the lower's (x = 1). A charge's relaxation energy is its energy at the other's structure above its own minimum. Its phonon energy is from the cell's curvature along Q about that minimum, and its Huang–Rhys factor counts the phonons in its relaxation. A barrier on the curves is the least classical energy at which the two states meet, with the carrier at its band's edge. Tunnelling or a crossing off the line can make a real activation energy far lower, and a repulsive centre's field adds to it. Marcus's is (released − λ)²/4λ, for the mean relaxation energy λ, where the two are within twofold. A capture is inverted if it releases more than the final charge's relaxation energy. Light's energies are vertical ones, between the level and that band's edge. They're given where they lie in the gap and both charges keep the carrier on the defect, and don't show that it glows. A width is at half height, for a Gaussian. It takes one vibration along the line for all those in the cell, and so is narrower than they would give wherever soft and stiff ones both take part. A cross-section is for direct capture by many phonons alone, into one final structure, and is the coefficient over √(3kT/m), with the density-of-states mass. It leaves out capture through excited or hydrogen-like states, other vibrations, Auger capture and light, so a real one can be far larger. The carrier is taken to be in its band, though many oxides trap holes by themselves. A host's atom between the sites, with an empty site beside it, has sometimes just swung aside by about 1 Å, with its bonds whole. A small v is a vacancy.", "notes_with_values_in_HSE06_unless_they_name_another_method": ["In this host HSE06 traps a hole with no defect, about 0.35 eV from its band's edge. So a defect binds one only by as much as its level is deeper than that.", "Some of these results are doubtful; see the notes after them."], "band_gap_eV": {"HSE06": 5.62, "DD-r²SCAN": 6.33, "HISS": 6.49, "r²SCAN": 4.47}, "level_above_valence_band_eV": {"HSE06": 0.44, "DD-r²SCAN": 0.85, "HISS": 0.96, "r²SCAN": -0.16}, "distance_between_the_minima_u½Å": {"HSE06": 3.37, "DD-r²SCAN": 3.5, "HISS": 3.73, "r²SCAN": 2.19}, "longest_move_of_an_atom_Å": {"HSE06": 0.17, "DD-r²SCAN": 0.18, "HISS": 0.19, "r²SCAN": 0.09}, "part_of_each_relaxation_energy_from_ions_beyond_the_cell_eV": 0.29, "states": [{"charge": 2, "net_spin_μB": 3, "structure_in_HSE06": "One Al lies 0.36 Å from a 7-fold site of Zr, with 6 O at 1.89 to 2.01 Å. One Ti lies on a 7-fold site of Hf, with 7 O at 1.88 to 2.25 Å. Those two atoms are 4.35 Å apart.", "relaxation_is_a_rough_one_from_an_extended_curve_in": "HSE06 and r²SCAN", "relaxation_energy_eV": {"HSE06": 0.99, "DD-r²SCAN": 1.06, "HISS": 1.33, "r²SCAN": 0.54}, "phonon_energy_meV": {"HSE06": 25, "DD-r²SCAN": 25, "HISS": 26, "r²SCAN": 21}, "Huang_Rhys_factor": {"HSE06": 32.0, "DD-r²SCAN": 34.0, "HISS": 44.0, "r²SCAN": 15.0}}, {"charge": 1, "net_spin_μB": 2, "structure_in_HSE06": "One Al lies 0.35 Å from a 7-fold site of Zr, with 6 O at 1.91 to 1.99 Å. One Ti lies on a 7-fold site of Hf, with 7 O at 1.84 to 2.35 Å. Those two atoms are 4.30 Å apart.", "relaxation_energy_eV": {"HSE06": 1.27, "DD-r²SCAN": 1.34, "HISS": 1.45, "r²SCAN": 0.71}, "phonon_energy_meV": {"HSE06": 28, "DD-r²SCAN": 28, "HISS": 28, "r²SCAN": 31}, "Huang_Rhys_factor": {"HSE06": 39.0, "DD-r²SCAN": 41.0, "HISS": 46.0, "r²SCAN": 17.0}}], "electron_capture": {"reaction": "Al_Zr–Ti_Hf(+2) + e⁻ → Al_Zr–Ti_Hf(+1)", "centre": "attractive", "energy_released_eV": {"HSE06": 5.18, "DD-r²SCAN": 5.48, "HISS": 5.54, "r²SCAN": 4.63}, "barrier_rests_on_an_extended_curve_in": "HSE06, DD-r²SCAN, HISS and r²SCAN", "barrier_on_the_curves_eV": {"HSE06": "over 2.5", "DD-r²SCAN": "over 2.5", "HISS": "over 2.5", "r²SCAN": "over 2.5"}, "Marcus's_barrier_eV": {"HSE06": "over 2.5", "DD-r²SCAN": "over 2.5", "HISS": "over 2.5", "r²SCAN": "over 2.5"}, "emitted_light_eV": {"HSE06": 3.91, "DD-r²SCAN": 4.14, "HISS": 4.09, "r²SCAN": 3.92}, "its_width_at_0_K_eV": {"HSE06": 0.53, "DD-r²SCAN": 0.53, "HISS": 0.54, "r²SCAN": 0.41}, "doubts_on_the_cross_section": "In HSE06 the capture releases over three times its relaxation energy, where one vibration gives far too little, and other routes usually take over. An attractive centre often captures much faster through its hydrogen-like states.", "direct_multiphonon_cross_section_at_300_K_cm²": {"HSE06": "under 1e-24", "DD-r²SCAN": "under 1e-24", "HISS": "under 1e-24", "r²SCAN": "under 1e-24"}, "in_HSE06": {"coupling_eV_per_u½Å": 0.0095, "coupling_taken_at": "Al_Zr–Ti_Hf(+2)", "Sommerfeld_factor_at_300_K": 18.0}}, "hole_capture": {"reaction": "Al_Zr–Ti_Hf(+1) + h⁺ → Al_Zr–Ti_Hf(+2)", "centre": "repulsive", "energy_released_eV": {"HSE06": 0.44, "DD-r²SCAN": 0.85, "HISS": 0.96, "r²SCAN": -0.16}, "barrier_rests_on_an_extended_curve_in": "DD-r²SCAN and r²SCAN", "barrier_on_the_curves_eV": {"DD-r²SCAN": 0.02, "HISS": 0.03}, "Marcus's_barrier_eV": {"HSE06": 0.11, "DD-r²SCAN": 0.03, "HISS": 0.03, "r²SCAN": 0.25}, "absorbed_light_that_frees_the_carrier_eV": {"HSE06": 1.71, "DD-r²SCAN": 2.2, "HISS": 2.41, "r²SCAN": 0.55}, "direct_multiphonon_cross_section_at_300_K_cm²": {"HSE06": 2.1e-17, "DD-r²SCAN": 3.3e-16, "HISS": 2.5e-16, "r²SCAN": 1.9e-20}, "its_range_among_the_hybrids_in_decades": 1.2, "in_HSE06": {"coupling_eV_per_u½Å": 0.035, "coupling_taken_at": "Al_Zr–Ti_Hf(+2)", "Sommerfeld_factor_at_300_K": 0.016, "coefficient_at_300_K_cm³_per_s": 1.6e-10, "cross_section_cm²": {"150 K": 1.7e-18, "450 K": 7.1e-17}, "its_activation_energy_near_300_K_eV": 0.09}}, "agreement_between_methods": {"the_level_lies": {"in the gap's lower half": "HSE06, DD-r²SCAN and HISS", "outside the gap": "r²SCAN"}, "the_lower_barrier_on_the_curves_is": {"the hole's": "HSE06, DD-r²SCAN, HISS and r²SCAN"}, "the_electron's_capture_is": {"inverted": "HSE06, DD-r²SCAN, HISS and r²SCAN"}, "the_hole's_capture_is": {"not inverted": "HSE06, DD-r²SCAN, HISS and r²SCAN"}, "range_of_λ_among_the_hybrids_as_percent_of_its_mean": 21}, "atoms_in_HSE06": {"orbital_that_takes_the_carrier": "By Löwdin's projections at x = 0.5 and one k-point, which can make like atoms differ, it has 61% on O15 (mostly p), 9% on O17 (mostly p) and 8% on O14 (mostly p), and 82% on the half of the atoms that is furthest from the defect.", "bonds_and_near_distances_that_change_most_Å_from_+2_to_+1": ["Zr1–O15 2.287 → 2.126", "O15–Hf2 2.289 → 2.140", "O15–Hf1 2.189 → 2.081", "Zr1–O16 2.203 → 2.307", "O13–Ti1 2.249 → 2.350", "Hf1–O1 2.070 → 2.164"], "columns": "atom | place at x = 0, in Å from the defect's middle | move to x = 1, in Å | moments at x = 0 and 1, in μB | Bader charges likewise", "nearest_atoms": ["Al1 | -1.68 -0.07 1.38 | 0.00 0.01 -0.02 | 0.01 0.01 | 2.59 2.59", "Ti1 | 1.68 0.07 -1.38 | -0.02 0.02 0.03 | -0.01 -0.01 | 2.45 2.44", "O1 | 0.44 1.00 -0.32 | -0.01 0.05 -0.05 | 0.01 0.01 | -1.26 -1.24", "O2 | -2.01 -1.12 2.92 | 0.01 0.01 0.00 | 0.01 0.01 | -1.47 -1.47", "O3 | -2.73 1.20 2.41 | 0.00 0.01 -0.01 | 0.00 0.00 | -1.46 -1.46", "O4 | -2.29 1.11 -0.05 | -0.01 0.03 -0.02 | 0.00 0.00 | -1.47 -1.47", "O5 | 2.57 1.28 -2.63 | -0.01 -0.01 0.01 | 0.00 0.00 | -1.32 -1.33", "O6 | -0.19 0.85 2.24 | -0.01 0.01 -0.03 | 0.00 0.00 | -1.47 -1.47", "O7 | -0.67 -1.49 0.46 | -0.01 0.01 -0.01 | 0.80 0.79 | -0.90 -0.91", "O8 | -3.13 -1.13 0.46 | 0.01 0.01 0.01 | 0.07 0.08 | -1.39 -1.40", "O9 | 2.89 1.20 -0.18 | 0.00 0.00 0.01 | 0.00 0.00 | -1.33 -1.33", "O10 | 1.98 -1.10 0.27 | -0.02 0.02 0.01 | 0.07 0.07 | -1.29 -1.29", "O11 | 3.19 -1.09 -2.14 | 0.00 -0.02 0.00 | 0.04 0.05 | -1.33 -1.33", "O12 | 0.65 -1.59 -2.06 | -0.01 0.02 -0.01 | 0.80 0.79 | -0.82 -0.83", "O13 | 0.03 0.80 -2.71 | -0.08 0.09 -0.03 | 0.05 0.04 | -1.33 -1.34", "Hf1 | -1.00 2.07 -1.35 | -0.07 0.14 -0.05 | 0.00 0.00 | 2.79 2.79", "O14 | 0.57 3.29 -2.20 | 0.05 0.02 -0.01 | 0.05 0.00 | -1.35 -1.37", "O15 | -2.00 3.84 -2.17 | -0.01 0.07 0.00 | 0.76 0.00 | -0.87 -1.38", "O16 | 0.18 5.96 -5.23 | 0.01 0.00 0.01 | 0.00 0.00 | -1.38 -1.39", "O17 | -4.54 3.31 -2.17 | -0.10 -0.02 0.00 | 0.07 0.00 | -1.34 -1.38", "Hf2 | -3.80 5.02 -1.39 | 0.07 -0.07 -0.04 | 0.00 0.00 | 2.78 2.78", "Zr1 | -1.41 4.99 -4.05 | -0.02 -0.06 0.11 | 0.00 0.00 | 2.74 2.75"]}, "curves_in_HSE06": {"columns": "x | Q in u½Å | the cell's energy in eV above its own minimum, of Al_Zr–Ti_Hf(+2) | of Al_Zr–Ti_Hf(+1). Brackets mark a point that the curve leaves out, as one charge's electrons are changing their state there or before it, and a dash one that wasn't obtained.", "points": ["-1.74 | -5.85 | 2.601 | –", "-1.28 | -4.30 | 1.401 | –", "-0.84 | -2.82 | 0.602 | –", "-0.42 | -1.40 | 0.147 | (1.279)", "0.00 | 0.00 | 0.000 | 0.984", "0.25 | 0.84 | 0.051 | 0.564", "0.50 | 1.68 | 0.197 | 0.256", "0.75 | 2.52 | 0.413 | 0.065", "1.00 | 3.37 | (0.606) | 0.000", "1.37 | 4.60 | (0.776) | 0.150", "1.73 | 5.83 | – | 0.614", "2.09 | 7.04 | – | 1.416", "2.46 | 8.26 | – | 2.619"]}, "host_crystal": {"primitive_cell_Å": ["0.0000 5.0511 0.0000", "-0.0077 0.0000 5.0781", "5.2654 0.0000 -0.0080"], "supercell_matrix": [[-2, 1, -1], [1, -2, -1], [-1, -2, 1]], "nearest_image_Å": 12.5, "means_over_directions_in_r²SCAN": {"optical_permittivity": 4.88, "static_permittivity": 23.6, "mean_longitudinal_optical_phonon_meV": 83}, "masses_of_one_band_and_valley_in_HSE06": {"electron": {"density_of_states": 1.8, "harmonic_mean": 1.8}, "hole": {"density_of_states": 2.5, "harmonic_mean": 1.7}}}, "notes_on_the_results": {"notes_with_values_in_HSE06_unless_they_name_another_method": ["The search for starts, in HSE06 or r²SCAN, met a state well under its own lowest Al_Zr–Ti_Hf(+2), at this charge or another, in which the host had rearranged further or another defect had formed. That state wasn't taken as a start.", "In the search for starts Al_Zr–Ti_Hf(+2) had another spin within 0.1 eV, so its spin is undecided.", "The search for starts, in HSE06 or r²SCAN, met a state well under its own lowest Al_Zr–Ti_Hf(+1), at this charge or another, in which the host had rearranged further or another defect had formed. That state wasn't taken as a start.", "When the lowest Al_Zr–Ti_Hf(+2) was given an electron, it relaxed to a state 0.11 eV above the lowest Al_Zr–Ti_Hf(+1).", "In DD-r²SCAN the carrier changes its orbital on the defect between the minima. The curves keep to one orbital, so barriers beyond that change are less sure.", "In r²SCAN the level lies outside the gap, so one of the two charges would give up its carrier to a band.", "With no defect, this host traps two holes in HSE06 as an O–O bond, and this level is little deeper than that, if at all. "]}, "run_times": ["HSE06 relaxation and search for lower electronic states in our DFT code, 4 runs (144 atoms): 43 to 76 s each on one H100.", "HSE06 in our DFT code: both charges' relaxations, the points of both curves, and the searches for lower electronic states (144 atoms): 287 s on one H100.", "HSE06 relaxation of the perfect supercell, and band edges in the primitive cell, in our DFT code (144 atoms): 24 s on one H200.", "HSE06 electron–phonon couplings with the band edges in our DFT code (144 atoms): 115 s on one H100.", "DD-r²SCAN in our DFT code: both charges' relaxations, the points of both curves, and the searches for lower electronic states (144 atoms): 471 s on one H100.", "DD-r²SCAN relaxation of the perfect supercell, and band edges in the primitive cell, in our DFT code (144 atoms): 24 s on one H200.", "HISS in our DFT code: both charges' relaxations, the points of both curves, and the searches for lower electronic states (144 atoms): 354 s on one H100.", "HISS relaxation of the perfect supercell, and band edges in the primitive cell, in our DFT code (144 atoms): 34 s on one H200.", "r²SCAN in our DFT code: both charges' relaxations, the points of both curves, and the searches for lower electronic states (144 atoms): 1,419 s on 32 vCPUs (Intel Xeon 6975P-C).", "r²SCAN relaxation of the perfect supercell, and band edges in the primitive cell, in our DFT code (144 atoms): 17 s on 32 vCPUs (AMD EPYC)."]}